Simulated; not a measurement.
{"material": "amorphous SiO₂", "defect": "La in place of Si", "method": "These results are calculated by density functional theory, in the hybrid HSE06 unless a key names another functional. The film is modelled by 6 periodic cells, with no surface, which were chosen from 12 for a low energy, a wide gap and few dangling bonds. First the learned potential PET-MAD-S 1.6 quenched them from the melt at about 80 K/ps, with springs to keep hot anions from pairing. r²SCAN then aged each by keeping whichever of over 100 local disturbances lowered it, and r²SCAN+rVV10 relaxed it to zero stress. Plain r²SCAN then relaxed its atoms once more. Each site is a random Si atom of a cell. The film only relaxes about the defect, and isn't melted or annealed with it, so an impurity that was there during growth may be bonded otherwise. Our plane-wave PAW DFT code relaxed each charge at fixed volume and spin, first in r²SCAN (500 eV) from distorted starts and from the neighbouring charges' structures, and then in HSE06 (450 eV) from the best of those, at the k-point (¼, ¼, ¼), with Γ too for the band edges. Spin–orbit coupling and zero-point motion are left out. Charged cells have Kumagai and Oba's correction, and vertical levels that of Gake et al., both in our own code, with the film's dielectric constants from perturbation theory in r²SCAN, at Γ in one to three of its cells.", "known_error": "In our tests, mostly on vacancies, H and main-group guests in oxides and nitrides, a site's thermodynamic level in HSE06 moved by 0.05 eV in VASP at the same structures (root mean square), by 0.2 in a cell four times as large, and by 0.2 with 60% more starts, which moved a mean of six sites by 0.1. Most hardly moved, and a few by 1 eV or more. Those starts moved HSE06's vertical levels by 0.4 eV, and formation energies in both HSE06 and r²SCAN by 0.2, apart from two sites in Si₃N₄. Where we compared them, HSE06's gaps of such cells lay from about 1.5 eV under measured ones (SiO₂ and AlN) to about 1 over (Nb₂O₅), so whether a level near an edge is in a real film's gap isn't settled.", "check_against_measurements": "In HSE06, eleven vertical levels in amorphous oxides were 0.9 eV from measured absorption, photoemission and detrapping energies (root mean square), which misses our bar of 0.6, though an absorption also has the attraction that these leave out. The error in a change was 1.2 eV, against 2.1 for predicting none. HSE06's thermodynamic levels in two silicate glasses failed against redox potentials in melts: under 80% of pairs were in order, and changes were worse than predicting none. A melt compensates each charge and these cells don't, and the errors follow the defect's charge, by about 1 eV for each unit.", "warnings": ["Some of these results are doubtful; see the notes after them."], "definitions": "A level is the Fermi level at which two relaxed charges are equal in energy, whatever barrier lies between them. A vertical level keeps the atoms of its first charge, and has no attraction between electron and hole. Each method's edges are its own highest filled and lowest empty levels of the same cell with nothing added. They can be tail states, and they and the film's own traps can lie on the miscoordinated atoms that a fast quench leaves. U is the level at which a charge gains an electron less that at which it loses one. It is given only at sites where every carrier is on or beside the defect, and the spin on the La changes in both steps with no bond between anions made or broken, so its mean needn't be the difference of the mean levels. A carrier counts as spread if under about half of it lies in a sphere of 15 atoms' volume. So small a cell can't hold a shallow, hydrogen-like state. A state with no unpaired electron is spin-restricted. Each method has its own state of each charge, which is the lowest that it found, except that one with a spread carrier has to be 0.7 eV lower to count, and one with a carrier trapped elsewhere 0.5 eV. Charges that weren't tried can be lower, as the film itself can trap further carriers. A bond is any contact within 0.45 Å of the covalent radii's sum that no third atom bridges at over 80°. Formation energies have the Fermi level at the method's own valence edge, and exchange atoms with double hcp La and Si. They leave out what the glass itself gained, where undoing the defect shows a gain. If the La held all the change, its formal valence would be the charge plus 4. An atom's spin or share is that in its Voronoi cell.", "charges_tried": ["0", "−1"], "site": "4 of 6", "place_angstrom": [10.74, 1.23, 11.89], "bonds_of_the_Si_that_was_there_in_r2scan": "O at 1.60, O at 1.60, O at 1.62, O at 1.63 Å", "the_host_cells_atoms_by_number_of_bonds_in_r2scan": {"O": {"2": 72}, "Si": {"4": 36}}, "structure_before_relaxing_made_from_the_r2scan_host": {"lattice_angstrom": [[11.41, 0.223, 0.147], [0.223, 12.046, -0.093], [0.147, -0.094, 12.041]], "positions_angstrom": {"O1": [6.45, 6.72, 9.76], "O2": [2.23, 5.91, 9.3], "O3": [4.02, 2.93, 5.45], "O4": [10.4, 8.56, 7.47], "O5": [5.74, 7.65, 3.22], "O6": [7.11, 5.96, 4.76], "O7": [0.32, 7.21, 5.34], "O8": [8.82, 6.35, 10.98], "O9": [1.37, 2.46, 5.57], "O10": [2.19, 7.84, 0.59], "O11": [10.82, 7.59, 9.81], "O12": [8.54, 3.82, 3.38], "O13": [9.56, 9.75, 0.67], "O14": [0.62, 6.13, 2.06], "O15": [2.11, 3.49, 10.1], "O16": [2.99, 0.72, 0.73], "O17": [9.32, 1.79, 11.4], "O18": [7.53, 3.39, 10.34], "O19": [2.1, 5.39, -0.1], "O20": [8.38, 8.29, 9.2], "O21": [4.98, 0.57, 4.84], "O22": [0.73, 9.84, 1.33], "O23": [10.17, 10.09, 9.67], "O24": [11.16, 5.97, 7.54], "O25": [3.62, 11.52, 2.97], "O26": [10.0, 3.88, 6.52], "O27": [7.49, 8.54, 4.92], "O28": [10.43, 8.42, 2.69], "O29": [8.2, 3.86, 0.78], "O30": [3.13, 5.92, 2.19], "O31": [2.86, -0.24, 10.22], "O32": [2.95, 11.1, 7.57], "O33": [11.42, 5.29, 10.76], "O34": [10.65, 7.32, 0.34], "O35": [8.27, 2.16, 5.46], "O36": [7.47, 8.48, 11.68], "O37": [3.11, 10.21, 0.08], "O38": [9.35, 5.94, 2.15], "O39": [6.85, 1.59, 12.06], "O40": [8.44, 2.44, 8.03], "O41": [0.8, 11.22, 8.96], "O42": [5.89, 10.27, 3.75], "O43": [2.76, 7.3, 4.4], "O44": [5.35, 11.64, 11.32], "O45": [9.19, 6.81, 5.99], "O46": [11.1, 11.71, 11.49], "O47": [2.26, 4.69, 4.49], "O48": [6.73, 4.58, 8.16], "O49": [2.59, 4.38, 7.09], "O50": [1.54, 11.88, 5.49], "O51": [7.61, 9.15, 2.22], "O52": [5.39, 0.44, 1.81], "O53": [3.8, 2.08, 2.99], "O54": [6.28, 2.6, 3.87], "O55": [11.81, 1.99, 10.95], "O56": [10.29, 11.2, 2.79], "O57": [11.46, 3.49, 8.66], "O58": [3.84, 10.42, 5.31], "O59": [6.74, 5.4, 2.25], "O60": [1.11, 9.35, 10.81], "O61": [11.14, 1.33, 4.03], "O62": [2.44, 7.03, 6.97], "O63": [10.72, 1.42, 1.46], "O64": [1.68, 9.3, 5.96], "O65": [4.7, 5.42, 4.09], "O66": [1.8, 1.4, 8.53], "O67": [9.22, 4.8, 8.84], "O68": [4.54, 5.96, 8.07], "O69": [8.6, 1.27, 3.06], "O70": [7.46, 11.13, 0.4], "O71": [6.77, 7.05, 7.12], "O72": [10.57, 1.37, 6.57], "Si73": [7.89, 2.45, 3.93], "Si74": [8.23, 4.77, 2.11], "Si75": [3.82, 0.72, 2.11], "Si76": [6.12, 0.23, 0.39], "Si77": [1.97, 6.35, 1.17], "Si78": [8.0, 2.65, 11.69], "Si79": [2.95, 5.78, 7.85], "Si80": [3.76, 11.54, 11.54], "Si81": [0.41, 1.15, 5.37], "Si82": [2.25, 11.88, 8.77], "Si83": [7.95, 3.77, 8.85], "Si84": [1.83, 7.72, 5.65], "Si85": [2.46, 10.69, 6.08], "Si86": [10.61, 7.2, 6.61], "Si87": [1.05, 2.46, 9.49], "Si88": [10.56, 6.99, 1.92], "Si89": [4.66, 11.19, 4.19], "Si90": [10.52, 4.55, 7.9], "Si91": [2.54, 3.59, 5.66], "Si92": [7.95, 9.63, 0.71], "Si93": [9.93, 8.66, 9.0], "Si94": [10.43, 6.55, 10.97], "Si95": [10.15, 0.79, 2.86], "Si96": [11.5, 10.68, 10.33], "Si97": [10.6, 9.87, 1.92], "Si98": [6.05, 6.09, 3.54], "Si99": [1.75, 9.32, 0.18], "Si100": [3.17, 5.84, 3.8], "Si101": [6.7, 8.92, 3.54], "Si102": [7.73, 7.46, 10.43], "Si103": [1.66, 4.98, 10.49], "Si104": [4.8, 2.09, 4.31], "Si105": [9.32, 2.41, 6.65], "Si106": [7.63, 7.13, 5.74], "Si107": [6.13, 6.09, 8.27], "La108": [10.74, 1.23, 11.89]}}, "gap_in_hse06_ev": 7.47, "gap_in_r2scan_ev": 6.37, "levels": [{"charges": "0/−1", "above_valence_edge_in_hse06_ev": 2.87, "below_conduction_edge_in_hse06_ev": 4.6, "above_valence_edge_in_r2scan_ev": 2.15, "notes_on_hse06": ["Here the spin changes on the atoms beside the La, and hardly on the La itself."]}], "vertical_levels": [{"from_charge": "0", "to_charge": "−1", "above_valence_edge_in_hse06_ev": 5.08, "below_conduction_edge_in_hse06_ev": 2.4}, {"from_charge": "−1", "to_charge": "0", "above_valence_edge_in_hse06_ev": 1.19, "below_conduction_edge_in_hse06_ev": 6.28}], "states_in_hse06": [{"charge": "0", "unpaired_electrons": 1, "carriers": "on or beside the defect", "lowest_of_the_charges_tried_at_fermi_levels": "below 2.87 eV", "formation_energy_in_r2scan_ev": 1.9, "bonds_of_the_added_La": "O at 2.15, O at 2.16, O at 2.34, O at 2.49, O at 2.72, O at 2.87 Å", "atoms_with_most_spin": [{"atom": "O55", "spin": 0.53, "from_the_added_atom_angstrom": 2.5, "bonds": "Si at 1.61, La at 2.49 Å"}, {"atom": "O17", "spin": 0.42, "from_the_added_atom_angstrom": 2.3, "bonds": "Si at 1.62, La at 2.34 Å"}], "other_minima": [{"uncorrected_energy_over_this_in_hse06_ev": 0.3, "unpaired_electrons": 1}, {"uncorrected_energy_over_this_in_hse06_ev": 0.58, "unpaired_electrons": 1}], "unpaired_electrons_tried_in_either_method": [1], "starts": {"HSE06": 3, "r²SCAN": 10}, "largest_force_ev_per_angstrom": 0.025, "relaxed_positions_of_atoms_that_moved_over_0.15_angstrom": {"O1": [6.38, 7.08, 9.8], "O2": [2.29, 5.54, 9.26], "O3": [3.97, 2.71, 5.37], "O4": [10.25, 8.79, 7.52], "O5": [5.76, 7.49, 3.21], "O6": [7.05, 5.96, 4.95], "O7": [0.35, 7.63, 5.41], "O8": [8.72, 6.54, 10.89], "O10": [2.34, 7.79, 0.59], "O11": [10.74, 7.72, 9.78], "O12": [8.65, 3.59, 3.47], "O13": [9.51, 9.83, 0.84], "O15": [1.56, 3.21, 10.3], "O16": [3.11, 0.85, 0.41], "O17": [10.0, 2.75, 11.4], "O18": [7.64, 3.63, 10.47], "O20": [8.38, 8.75, 9.44], "O21": [5.12, 0.49, 4.57], "O22": [0.74, 9.69, 1.26], "O23": [10.5, 10.31, 9.71], "O24": [11.1, 6.21, 7.4], "O25": [4.38, 11.56, 2.24], "O26": [9.8, 4.05, 6.46], "O27": [7.35, 8.57, 4.99], "O29": [8.1, 3.63, 0.94], "O31": [3.25, -0.16, 9.93], "O32": [3.33, 11.42, 7.16], "O33": [11.33, 5.41, 10.69], "O35": [8.1, 2.18, 5.64], "O36": [7.4, 8.61, 11.86], "O37": [3.14, 10.27, -0.08], "O38": [9.44, 5.73, 2.16], "O39": [7.66, 1.28, 11.51], "O40": [8.34, 2.65, 8.14], "O41": [1.37, 10.85, 8.7], "O42": [5.45, 9.95, 3.99], "O43": [2.74, 7.12, 4.43], "O44": [5.55, 11.64, 11.24], "O45": [9.2, 7.04, 5.9], "O46": [12.21, 11.71, 11.34], "O47": [2.25, 4.51, 4.42], "O48": [6.76, 4.83, 8.37], "O49": [2.78, 4.3, 6.99], "O50": [1.1, 11.74, 5.88], "O51": [7.49, 9.26, 2.4], "O52": [5.63, 1.36, 1.16], "O55": [11.06, 1.71, 9.89], "O56": [10.38, 10.94, 3.09], "O57": [11.69, 3.82, 8.24], "O58": [3.16, 11.13, 4.48], "O59": [6.85, 5.25, 2.44], "O60": [1.3, 9.07, 10.7], "O61": [10.96, 1.2, 4.3], "O63": [10.46, 1.13, 1.78], "O64": [2.26, 9.28, 5.99], "O66": [1.83, 1.4, 8.38], "O67": [9.33, 4.93, 8.85], "O69": [8.43, 0.94, 3.43], "O70": [7.37, 11.22, 0.72], "O71": [6.84, 7.21, 7.23], "O72": [10.45, 1.58, 6.81], "Si73": [7.85, 2.31, 4.06], "Si74": [8.29, 4.57, 2.23], "Si75": [4.15, 1.0, 1.69], "Si76": [6.41, 0.4, 0.12], "Si78": [8.4, 2.74, 11.59], "Si80": [3.93, 11.54, 11.33], "Si81": [0.24, 1.12, 5.59], "Si82": [2.56, 11.91, 8.5], "Si83": [8.0, 4.0, 8.97], "Si85": [2.46, 10.87, 5.9], "Si86": [10.57, 7.51, 6.59], "Si87": [0.78, 2.42, 9.06], "Si89": [4.6, 11.26, 3.81], "Si90": [10.49, 4.78, 7.73], "Si92": [7.9, 9.73, 0.92], "Si93": [9.94, 8.94, 9.09], "Si94": [10.34, 6.67, 10.91], "Si95": [10.0, 0.53, 3.16], "Si96": [12.01, 10.63, 10.21], "Si98": [6.08, 5.97, 3.66], "Si101": [6.54, 8.84, 3.62], "Si102": [7.68, 7.75, 10.51], "Si103": [1.5, 4.84, 10.47], "Si105": [9.17, 2.57, 6.75], "Si107": [6.11, 6.31, 8.38], "La108": [11.9, 1.68, 12.23]}}, {"charge": "−1", "unpaired_electrons": 0, "lowest_of_the_charges_tried_at_fermi_levels": "above 2.87 eV", "formation_energy_in_r2scan_ev": 4.05, "correction_included_in_hse06_ev": 0.19, "bonds_of_the_added_La": "O at 2.19, O at 2.21, O at 2.22, O at 2.31, O at 2.82 Å", "unpaired_electrons_tried_in_either_method": [0], "starts": {"HSE06": 2, "r²SCAN": 9}, "largest_force_ev_per_angstrom": 0.023, "relaxed_positions_of_atoms_that_moved_over_0.15_angstrom": {"O1": [6.43, 7.04, 9.72], "O2": [2.46, 5.54, 9.39], "O3": [4.1, 2.78, 5.39], "O4": [10.33, 8.87, 7.49], "O5": [5.75, 7.53, 2.96], "O6": [7.11, 6.12, 4.75], "O7": [0.32, 7.47, 5.41], "O8": [8.77, 6.49, 10.78], "O9": [1.46, 2.33, 5.61], "O11": [10.8, 7.74, 9.77], "O12": [8.59, 3.59, 3.37], "O13": [9.57, 9.89, 0.76], "O15": [1.64, 3.21, 10.27], "O16": [2.92, 0.83, 0.61], "O17": [9.11, 1.57, 11.56], "O19": [2.07, 5.2, -0.05], "O20": [8.41, 8.67, 9.29], "O21": [4.91, 0.41, 4.65], "O22": [0.73, 9.63, 1.3], "O23": [10.39, 10.32, 9.74], "O24": [10.74, 6.26, 7.43], "O25": [3.3, 11.67, 2.88], "O26": [9.82, 3.98, 6.5], "O27": [7.05, 8.73, 4.87], "O31": [2.98, 0.01, 10.14], "O32": [3.35, 11.26, 7.51], "O34": [10.47, 7.33, 0.32], "O39": [6.59, 1.69, 12.12], "O40": [8.29, 2.51, 8.04], "O41": [1.17, 11.06, 8.75], "O42": [5.41, 10.11, 3.31], "O43": [2.78, 7.22, 4.59], "O45": [9.11, 7.39, 5.73], "O46": [12.0, 11.8, 11.42], "O48": [6.92, 4.82, 8.29], "O49": [2.93, 4.19, 7.11], "O50": [1.43, 11.74, 5.85], "O52": [5.23, 0.35, 1.8], "O54": [6.34, 2.43, 3.87], "O55": [11.03, 1.99, 9.66], "O56": [10.4, 10.94, 3.08], "O57": [11.89, 4.02, 8.15], "O58": [3.63, 10.37, 5.11], "O59": [6.75, 5.19, 2.35], "O60": [1.24, 9.18, 10.68], "O61": [11.0, 1.09, 4.46], "O62": [2.27, 6.72, 7.1], "O63": [10.89, 1.2, 1.95], "O64": [1.96, 9.17, 6.43], "O66": [1.95, 1.5, 8.27], "O67": [9.43, 4.62, 8.98], "O69": [8.59, 0.96, 3.27], "O71": [6.81, 7.21, 7.11], "O72": [10.61, 1.55, 6.88], "Si73": [7.94, 2.24, 3.99], "Si74": [8.24, 4.6, 2.15], "Si75": [3.69, 0.8, 2.03], "Si79": [3.08, 5.6, 7.9], "Si81": [0.4, 1.07, 5.66], "Si82": [2.46, 12.01, 8.63], "Si84": [1.87, 7.66, 5.87], "Si85": [2.55, 10.65, 6.24], "Si86": [10.47, 7.57, 6.54], "Si87": [0.86, 2.52, 8.95], "Si89": [4.4, 11.15, 3.96], "Si90": [10.49, 4.73, 7.77], "Si91": [2.65, 3.44, 5.69], "Si93": [9.98, 8.94, 9.06], "Si94": [10.39, 6.67, 10.88], "Si95": [10.18, 0.53, 3.17], "Si96": [11.87, 10.76, 10.26], "Si101": [6.46, 8.92, 3.36], "Si102": [7.74, 7.7, 10.41], "Si103": [1.6, 4.81, 10.53], "Si104": [4.83, 1.97, 4.21], "Si106": [7.51, 7.38, 5.66], "Si107": [6.19, 6.27, 8.29], "La108": [11.27, 1.87, 11.95]}}], "notes_on_the_results": {"warnings": ["HSE06 often shares a hole between two O in silica, as at five of our six sites of Al there, where spin resonance finds it on one."]}}